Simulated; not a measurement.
{"formula": "BiMg2InO6", "space_group": "R3", "property": "Seebeck coefficient against doping and temperature", "of": {"carriers": "electrons"}, "method": {"name": "Boltzmann equation at a constant relaxation time, on r²SCAN's bands with spin–orbit coupling", "program": "The DFT code and BoltzTraP2 26.3.1", "known_error": "In our only tests with gaps over 1 eV in r²SCAN, on three oxides and TiCoSb, whose gaps reach 2.2 eV, it fell short of all 14 measured coefficients, typically by a third."}, "notes": ["BoltzTraP2 interpolated the bands from 200 k-points that symmetry leaves distinct, and misses further points near the edges by about 2 meV.", "Each mass is that of one parabolic band with as many electrons and the same conductivity or Seebeck coefficient.", "The values without an axis are for grains of all orientations side by side.", "While one sign of carrier conducts, the coefficient depends on how the relaxation time changes with energy, and not on its length. The second set of values has scattering in proportion to the density of states, which in doped crystals missed measurements by more, nearly always falling short, and sometimes had the wrong sign.", "The highest power factor is sought among the dopings of 10¹⁷ to 10²¹ per cm³ that give the coefficient the carriers' own sign, and leave the Fermi level within 0.5 eV of the gap.", "Doping only moves the Fermi level in the static crystal's bands, which is crude at 10²¹ per cm³. Phonon drag and polarons are left out, and whether the crystal can be so doped or so heated isn't calculated.", "The remaining notes are on the crystal's structure and ground state.", "The gap of an oxide of Zn, Cd, In or tetravalent Sn in r²SCAN is often half the real one."], "caution": "Some of these results are doubtful; see the notes after them.", "values": {"net_doping_per_cm3": [1e+18, 1e+19, 1e+20, 1e+21], "seebeck_coefficient_microvolt_per_K": {"300 K": [-360, -175, -52, null], "600 K": [-453, -259, -99, null], "900 K": [-509, -313, -139, null]}, "seebeck_coefficient_with_scattering_by_density_of_states_microvolt_per_K": {"300 K": [-308, -130, -25, null], "600 K": [-397, -206, -55, null], "900 K": [-449, -254, -84, null]}, "seebeck_coefficient_by_axis_microvolt_per_K": {"a": {"300 K": [-360, -175, -52, null], "600 K": [-452, -259, -99, null], "900 K": [-508, -313, -138, null]}, "c": {"300 K": [-360, -175, -53, null], "600 K": [-453, -260, -101, null], "900 K": [-511, -315, -141, null]}}, "conductivity_over_relaxation_time_1e18_per_ohm_m_s": {"300 K": [0.076, 0.74, 6.4, null], "600 K": [0.07, 0.69, 6.1, null], "900 K": [0.065, 0.64, 5.8, null]}, "conductivity_over_relaxation_time_by_axis_1e18_per_ohm_m_s": {"a": {"300 K": [0.077, 0.75, 6.4, null], "600 K": [0.071, 0.7, 6.2, null], "900 K": [0.065, 0.65, 5.8, null]}, "c": {"300 K": [0.074, 0.72, 6.3, null], "600 K": [0.069, 0.68, 6.1, null], "900 K": [0.064, 0.63, 5.8, null]}}, "fermi_level_above_the_conduction_band_bottom_eV": {"300 K": [-0.04, 0.03, 0.2, null], "600 K": [-0.14, -0.01, 0.18, null], "900 K": [-0.27, -0.08, 0.16, null]}, "conductivity_mass_in_electron_masses": {"300 K": [0.37, 0.38, 0.44, null], "600 K": [0.4, 0.41, 0.46, null], "900 K": [0.43, 0.44, 0.48, null]}, "seebeck_mass_in_electron_masses": {"300 K": [0.35, 0.36, 0.38, null], "600 K": [0.36, 0.37, 0.38, null], "900 K": [0.38, 0.38, 0.39, null]}, "highest_power_factor_over_relaxation_time_1e10_W_per_m_K2_s": {"300 K": 2.4, "600 K": 6.4, "900 K": 11}, "doping_at_that_power_factor_per_cm3": {"300 K": 2e+19, "600 K": 5e+19, "900 K": 1e+20}, "seebeck_coefficient_at_that_power_factor_microvolt_per_K": {"300 K": -135, "600 K": -137, "900 K": -139}, "gap_of_these_bands_eV": 1.76}, "structure": {"cell": {"a": 5.339, "c": 14.292}, "sites": [["Bi", "3a", 0, 0, 0], ["Mg", "3a", 0, 0, 0.2075], ["Mg", "3a", 0, 0, 0.7063], ["In", "3a", 0, 0, 0.4935], ["O", "9b", 0.0332, 0.3615, 0.2709], ["O", "9b", 0.0457, 0.6826, 0.7693]], "relaxed_in": "r²SCAN", "starting_structure": "a calculated one from the Alexandria database"}, "ground_state": {"method": "r²SCAN", "program": "dft", "energy_above_hull_meV_per_atom": 0, "magnetic_order": "none"}, "notes_on_the_results": {"notes": ["The bands have a gap of 1.76 eV, against a gap of 1.74 eV without spin–orbit coupling.", "Within 0.3 eV of their bottom, the conduction bands have minima at Γ (one valley).", "A null Seebeck coefficient at one doping is where the Fermi level would lie over 0.5 eV beyond the gap, which wasn't calculated."]}, "run_times": {"this_property": ["r²SCAN+SOC single point with band energies, 3 runs (10 atoms, 98 k-points): from 8 s (bands at 19 k-points) to 23 s (bands at 153 k-points) on 16 vCPUs (AMD EPYC), summing to 45 s.", "BoltzTraP2, band interpolation and Boltzmann transport (10 atoms, 20 bands, 200 irreducible k-points): 20 s on 4 vCPUs (AMD EPYC).", "BoltzTraP2, band interpolation and search for valleys (10 atoms, 20 bands, 200 irreducible k-points): 8 s on 4 vCPUs (AMD EPYC).", "Together these used 14 vCPU-minutes."]}}